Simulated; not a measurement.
{"formula": "Ba2FeAs2", "space_group": "Ibam", "property": "orbital make-up of the electronic states", "method": {"name": "r²SCAN+rVV10, with Löwdin's projections of the states", "program": "our DFT code", "known_error": "In our tests on 61 crystals, our DFT code and VASP agreed within 0.05 eV on a centre and 1 point on a share nine times in ten, but another choice of orbitals often changes a share by 10 to 60% of itself, and typically moves a centre by 0.1 eV, or by 0.3 for an early metal's d and 0.7 for a metal's p."}, "notes": ["Our DFT code projects the states on free atoms' orbitals, made orthogonal by Löwdin's method, and our own script averages over energy, so counts and shares are approximate.", "A shell's centre is the mean energy of the middle 80% of its filled states, over all its element's atoms, and its marks are the means around their 10% and 90% points. Its count includes its share of the bonds, so a formally empty shell has one too.", "Energies are from the Fermi level, and states are counted down to −12 eV, or −17 for Ba 5p, As 4s and As 4p. A shell may have gaps between its marks, so its centre is a mean and needn't be a level. Weight in a distant band can pull a mark far out, and the centre too.", "Densities of states are of both spins, and are converged to about 5%, except beside narrow peaks and in dips. Those at the Fermi level are averaged over about 0.1 eV, so beside a steep edge they take in its tail.", "The rest of the states lies in shells that aren't named, such as most elements' outer s, or in no orbital, as between the atoms. Most metals' empty p shells aren't projected on, so their neighbours' counts and shares take in part of that weight.", "The empty d shell of Ba is projected on for the shares, and not for the counts.", "The d shell of Ba is wide enough to take in part of the neighbours' states, so its weight at the Fermi level can be too high.", "These states are calculated without spin–orbit coupling, which would split Ba 5p.", "The remaining notes are on the crystal's structure and ground state.", "r²SCAN puts the magnetic metals Cr, Fe and Co too low in energy beside many of their compounds, so one that has been made can seem unstable, most of all where that element is among its competing phases.", "r²SCAN+rVV10 can give a metal moments that are too large, or that the real one lacks, and can choose the wrong order."], "caution": "The crystal's structure or ground state is in some doubt; see the notes after the results.", "structure": {"cell": {"a": 6.939, "b": 13.45, "c": 6.353}, "sites": [["Ba", "8j", 0.1885, 0.3583, 0], ["Fe", "4a", 0, 0, 0.25], ["As", "8j", 0.1972, 0.1047, 0]], "relaxed_in": "r²SCAN+rVV10", "starting_structure": "a calculated one from the Open Quantum Materials Database"}, "values": {"filled_shells": {"Ba 5p": {"electrons_per_atom": 6.0, "centre_eV": -13.95, "lower_mark_eV": -14.3, "upper_mark_eV": -13.3}, "Fe 3d": {"electrons_per_atom": 6.6, "centre_eV": -3.32, "lower_mark_eV": -4.5, "upper_mark_eV": -0.8}, "As 4s": {"electrons_per_atom": 1.8, "centre_eV": -10.42, "lower_mark_eV": -11.5, "upper_mark_eV": -8.9}, "As 4p": {"electrons_per_atom": 4.7, "centre_eV": -2.38, "lower_mark_eV": -4.2, "upper_mark_eV": -1.1}}, "states_at_the_fermi_level_per_eV_per_atom": 0.077, "mean_states_per_eV_per_atom_in_ranges_from_the_fermi_level": {"−1.5 to 0 eV": 0.47, "−0.3 to 0 eV": 0.088, "0 to 0.3 eV": 0.051, "0 to 1.5 eV": 0.67}, "shares_at_the_fermi_level_percent": {"As 4p": 50, "Ba 5d": 25, "Fe 3d": 21, "the rest": 4}, "states_at_the_fermi_level_per_eV_per_atom_of_its_element": {"Ba 5d": 0.049, "Fe 3d": 0.079, "As 4s": 0.0, "As 4p": 0.095}}, "ground_state": {"method": "r²SCAN+rVV10", "program": "our DFT code", "energy_above_hull_meV_per_atom": 61, "magnetic_order": "antiferromagnetic", "kind_of_order_is_decided_in_this_method": false}, "notes_on_the_results": {"notes": ["Within 1.5 eV of the Fermi level the density of states, per eV and atom and averaged over about 0.1 eV, is highest (1.24) at +0.75 eV. Within 1.5 eV of the Fermi level it is lowest (0.050) at +0.10 eV.", "The remaining notes are on the crystal's structure and ground state.", "The magnetic order is undecided, since the lowest states are too close to rank with confidence.", "The ground state's bands, in r²SCAN+rVV10, touch or overlap only slightly, and that functional can close a real gap."]}, "run_times": {"this_property": ["Our DFT code, r²SCAN+rVV10 single point with density of states, 2 runs (20 atoms, 90 k-points, 550-point k-mesh for the density of states, spin-polarised): 1.9 min each on 16 vCPUs (AMD EPYC).", "Of these, the runs added for the analysis of the shells (methods run: r²SCAN+rVV10) used 30 vCPU-minutes.", "Of these, the runs added for the analysis of the Fermi level (methods run: r²SCAN+rVV10) used 30 vCPU-minutes.", "A calculation may also rest on runs that weren't added for it."]}}